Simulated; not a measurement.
{"formula": "C8H14Cu2N6O5", "space_group": "C2/c", "property": "electric field gradients and quadrupole couplings", "method": {"name": "r²SCAN+rVV10", "program": "dft", "known_error": "In our tests on 74 crystals, none a known magnet or with a U, 83 quadrupole couplings lay typically 10% from the measured ones, but small ones can be far off, and in four salts with nearly degenerate d orbitals Fe's Mössbauer splittings were mostly 1.6 to 3 times too large."}, "notes": ["The gradients are for atoms at rest. Vzz is the tensor's principal value of largest size. A coupling is the size of eQVzz/h, for the isotope's tabulated quadrupole moment Q (Stone, IAEA, INDC(NDS)-0833, 2021). A site's number counts its element's sites in the structure's order.", "The gradients are those of the magnetic state, whose order, uneven filling of the orbitals or slight distortion can give a site a gradient or an asymmetry that the structure's symmetry forbids. Where it makes a site's atoms differ, the largest is given. An NQR line leaves out the hyperfine field of that order, which would split it.", "Our tests had no ²H, and no ¹⁴N in a molecule. Where water or a CH₃, NH₃ or NH₄ group turns, a measured coupling is an average, and can be far smaller.", "The remaining notes are on the crystal's structure and ground state.", "r²SCAN binds monovalent Cu in oxides too weakly against divalent Cu and the metal, by about 0.1 eV for each Cu atom in our test against measurement. So it makes Cu₂O unstable against CuO and Cu, though the real one is stable.", "Without a U, the gap in r²SCAN+rVV10 of a compound with moments on an open d shell can be several times too narrow.", "r²SCAN+rVV10 can choose the wrong magnetic order, or give one to a crystal that really has none."], "caution": "Some of these results are doubtful; see the notes after them.", "structure": {"cell": {"a": 12.894, "b": 6.255, "c": 16.031, "beta": 107.61}, "sites": [["Cu", "8f", 0.0522, 0.2342, 0.0154], ["C", "8f", 0.1077, 0.4054, 0.1888], ["C", "8f", 0.1845, 0.1937, 0.5769], ["C", "8f", 0.2141, 0.3215, 0.1781], ["C", "8f", 0.2271, 0.2295, 0.9514], ["O", "4e", 0, 0.9338, 0.25], ["O", "8f", 0.1239, 0.2241, 0.9167], ["O", "8f", 0.219, 0.2855, 0.399], ["N", "8f", 0.0164, 0.2891, 0.1273], ["N", "8f", 0.0888, 0.164, 0.5572], ["N", "8f", 0.1971, 0.2961, 0.0854], ["H", "8f", 0.0067, 0.144, 0.1533], ["H", "8f", 0.0415, 0.1566, 0.7979], ["H", "8f", 0.0554, 0.3683, 0.3839], ["H", "8f", 0.0979, 0.4256, 0.6716], ["H", "8f", 0.1075, 0.3849, 0.2564], ["H", "8f", 0.2175, 0.0721, 0.7921], ["H", "8f", 0.2333, 0.1651, 0.2098]], "relaxed_in": "r²SCAN+rVV10", "starting_structure": "a measured one from the Crystallography Open Database"}, "values": {"sites": {"Cu": {"Vzz_1e21_V_per_m2": 5.5, "asymmetry": 0.88, "Vzz_axis": "along its bonds to N and O", "isotope": "63Cu", "quadrupole_coupling_size_MHz": 29.3, "highest_NQR_line_MHz": 16.4}, "C1": {"Vzz_1e21_V_per_m2": 2.92, "asymmetry": 0.43}, "C2": {"Vzz_1e21_V_per_m2": -3.19, "asymmetry": 0.14}, "C3": {"Vzz_1e21_V_per_m2": 2.54, "asymmetry": 0.28}, "C4": {"Vzz_1e21_V_per_m2": 2.8, "asymmetry": 0.7}, "O1": {"Vzz_1e21_V_per_m2": -14.3, "asymmetry": 0.84, "isotope": "17O", "quadrupole_coupling_size_MHz": 8.83, "highest_NQR_line_MHz": 2.4}, "O2": {"Vzz_1e21_V_per_m2": 10.8, "asymmetry": 0.48, "isotope": "17O", "quadrupole_coupling_size_MHz": 6.66, "highest_NQR_line_MHz": 1.92}, "O3": {"Vzz_1e21_V_per_m2": 9.42, "asymmetry": 0.12, "isotope": "17O", "quadrupole_coupling_size_MHz": 5.83, "highest_NQR_line_MHz": 1.75}, "N1": {"Vzz_1e21_V_per_m2": -5.36, "asymmetry": 0.47, "isotope": "14N", "quadrupole_coupling_size_MHz": 2.65, "highest_NQR_line_MHz": 2.3}, "N2": {"Vzz_1e21_V_per_m2": 1.39, "asymmetry": 0.53, "isotope": "14N", "quadrupole_coupling_size_MHz": 0.685, "highest_NQR_line_MHz": 0.605}, "N3": {"Vzz_1e21_V_per_m2": 4.45, "asymmetry": 0.21, "isotope": "14N", "quadrupole_coupling_size_MHz": 2.2, "highest_NQR_line_MHz": 1.76}, "H1": {"Vzz_1e21_V_per_m2": 3.24, "asymmetry": 0.1, "isotope": "2H", "quadrupole_coupling_size_MHz": 0.224, "highest_NQR_line_MHz": 0.173}, "H2": {"Vzz_1e21_V_per_m2": 3.8, "asymmetry": 0.11, "isotope": "2H", "quadrupole_coupling_size_MHz": 0.262, "highest_NQR_line_MHz": 0.204}, "H3": {"Vzz_1e21_V_per_m2": 3.41, "asymmetry": 0.07, "isotope": "2H", "quadrupole_coupling_size_MHz": 0.236, "highest_NQR_line_MHz": 0.181}, "H4": {"Vzz_1e21_V_per_m2": 2.65, "asymmetry": 0.06, "isotope": "2H", "quadrupole_coupling_size_MHz": 0.183, "highest_NQR_line_MHz": 0.14}, "H5": {"Vzz_1e21_V_per_m2": 2.7, "asymmetry": 0.05, "isotope": "2H", "quadrupole_coupling_size_MHz": 0.186, "highest_NQR_line_MHz": 0.142}, "H6": {"Vzz_1e21_V_per_m2": 2.67, "asymmetry": 0.05, "isotope": "2H", "quadrupole_coupling_size_MHz": 0.185, "highest_NQR_line_MHz": 0.141}, "H7": {"Vzz_1e21_V_per_m2": 2.71, "asymmetry": 0.04, "isotope": "2H", "quadrupole_coupling_size_MHz": 0.187, "highest_NQR_line_MHz": 0.143}}}, "ground_state": {"method": "r²SCAN+rVV10", "program": "dft", "energy_above_hull_meV_per_atom": 168, "magnetic_order": "antiferromagnetic"}, "notes_on_the_results": {"notes": ["By Löwdin's projections, Cu's d orbitals hold 9.33 electrons, and dxy + dx²−y² − (dxz + dyz)/2 − dz² is +0.21, with z along the axis of Vzz. These counts move charge from anions to cations, so they compare only between sites with like neighbours, and to about 0.03 electron. A positive imbalance makes Vzz more positive, but uneven p orbitals, which aren't counted, often outweigh it.", "Where the asymmetry is near 1, Vzz's sign and axis say little.", "The remaining notes are on the crystal's structure and ground state.", "Its volume ends 10% smaller and its cell's b ends 9% shorter than in the measured structure from which it began. The calculation leaves out thermal and zero-point expansion."]}, "run_times": {"this_property": ["r²SCAN+rVV10 single point with electric field gradients (140 atoms, 36 k-points, spin-polarised): 2.8 min on 16 vCPUs (AMD EPYC).", "r²SCAN+rVV10 single point (140 atoms, 36 k-points, spin-polarised): 6.7 min on 16 vCPUs (Intel Xeon).", "Together these used 2.5 vCPU-hours."]}}